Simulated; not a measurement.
{"formula": "FeNiPt6", "space_group": "P4/mmm", "property": "Bader charges", "method": {"name": "r²SCAN, with Bader's analysis of the density", "program": "our DFT code", "known_error": "In our tests on over 100 crystals, our DFT code's and VASP's mean charges of an element differed by 0.01 e in the median, and by about 0.3 e at most, in perchlorates, where our DFT code's match a calculation with all the electrons."}, "notes": ["Sites are numbered by element in the order of the structure's list, and are given only where an element's atoms differ by 0.05 e or more.", "A Bader charge is not an oxidation state: in a salt it's usually smaller, and in an alloy it also counts how the atoms share the space.", "Our own script averages the atoms' charges, and gives any maximum of the density on a bond between two like atoms of a non-metal or metalloid to those atoms.", "Electrons between the atoms, as in an electride, count as an atom's unless the density has a maximum there.", "The values leave out spin–orbit coupling.", "The remaining notes are on the crystal's structure and ground state.", "r²SCAN puts the magnetic metals Cr, Fe and Co too low in energy beside many of their compounds, so one that has been made can seem unstable, most of all where that element is among its competing phases.", "r²SCAN can give a metal moments that are too large, or that the real one lacks, and can choose the wrong order."], "structure": {"cell": {"a": 3.873, "c": 7.717}, "sites": [["Fe", "1a", 0, 0, 0], ["Ni", "1b", 0, 0, 0.5], ["Pt", "1c", 0.5, 0.5, 0], ["Pt", "1d", 0.5, 0.5, 0.5], ["Pt", "4i", 0, 0.5, 0.2491]], "relaxed_in": "r²SCAN", "starting_structure": "a calculated one from the Materials Project"}, "values": {"mean_charges_e": {"Fe": 1.05, "Ni": 0.52, "Pt": -0.26}, "charges_of_unlike_sites_e": {"Pt1": -0.31, "Pt2": -0.23, "Pt3": -0.26}, "mean_basin_volumes_Å3": {"Fe": 9.3, "Ni": 10.1, "Pt": 16.1}}, "ground_state": {"method": "r²SCAN", "program": "our DFT code", "energy_above_hull_meV_per_atom": 17, "magnetic_order": "ferromagnetic"}, "run_times": {"this_property": ["Our DFT code, r²SCAN single point with Bader charges (8 atoms, 810 k-points, spin-polarised): 99 s on 4 vCPUs (AMD EPYC)."]}}